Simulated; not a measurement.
{"formula": "LuVO4", "space_group": "I4_1/amd", "property": "the optical frequencies, with the atoms that move in each", "method": {"name": "lattice dynamics at Γ, starting from the crystal as relaxed in vdW-DF3-opt2", "program": "VASP 6.6.1", "run_in": "vdW-DF3-opt2", "as_run": ["VASP calculated the vibrations at Γ from displacements in vdW-DF3-opt2, for the relaxed crystal."], "in_general": "The harmonic frequencies at the zone centre of the primitive cell are calculated in the ground state's own method and magnetic order, for a metal or an insulator. They leave out the longitudinal shift, anharmonicity and the rest of the zone, so they can't show that a crystal is stable. Against 15 or more crystals' measurements, r²SCAN's and HSE06's highest frequency was typically 2 or 3% off, more if soft. Our DFT code gives the force constants, or VASP the forces on displaced atoms, from which our own scripts take them. The scripts impose the crystal's symmetry and the acoustic sum rule, and find the modes."}, "notes": ["VASP calculated the vibrations at Γ from displacements in vdW-DF3-opt2, for the relaxed crystal."], "structure": {"origin_choice": 2, "cell": {"a": 7.034, "c": 6.223}, "sites": [["Lu", "4a", 0, 0.75, 0.125], ["V", "4b", 0, 0.25, 0.375], ["O", "16h", 0, 0.0626, 0.1992]], "relaxed_in": "vdW-DF3-opt2", "starting_structure": "a measured one from the Crystallography Open Database"}, "values": {"lowest_optical_vibration_at_Γ_in_cm⁻¹": 87, "highest_vibration_at_Γ_without_the_longitudinal_shift_in_cm⁻¹": 900}, "notes_on_the_results": {"notes": ["Optical vibrations at Γ in cm⁻¹, each with the element that has the largest share of its kinetic energy: 87 (100% O), 105 (×2, 84% Lu), 113 (97% Lu), 154 (×2, 86% O), 178 (100% O), 179 (×2, 38% O), 187 (50% O), 237 (×2, 92% O), 250 (×2, 49% O), 258 (100% O), 263 (51% O), 305 (×2, 79% O), 344 (100% O), 370 (100% O), 382 (×2, 87% O), 438 (64% O), 441 (100% O), 478 (78% O), 787 (×2, 69% O), 816 (64% O), 829 (70% O), 842 (×2, 72% O), 881 (100% O), 900 (100% O). In a polar crystal these are the transverse frequencies.", "Each element's frequency in cm⁻¹, if one of its atoms moved in every primitive cell, all in step, with the other atoms held, as a root mean square over sites and directions: Lu 131, V 504 and O 496. The root mean square of all the frequencies at Γ, with the three acoustic ones as zero, is 457 cm⁻¹."]}, "run_times": {"this_calculation": ["VASP, vdW-DF3-opt2 forces in one displaced cell for Γ phonons, 8 runs (12 atoms, 5×5×5 k-mesh): 2.3 to 4.6 min each on 16 vCPUs, summing to 26 min."]}}